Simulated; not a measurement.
{"formula": "PbLuF5", "space_group": "C2/c", "property": "spin–orbit splittings at the band edges", "method": {"name": "r²SCAN with spin–orbit coupling", "program": "dft", "known_error": "In our tests on 11 semiconductors with no atom heavier than tellurium, r²SCAN's split-off energies were typically 5% under the measured ones (in Carrier and Wei, arXiv:cond-mat/0403409), while its gaps are usually too narrow, and its spin splittings have had only one test against measurement (Sakano et al., arXiv:1205.3005)."}, "notes": ["The bands, and so the gap, were made self-consistent with spin–orbit coupling, with no atom moved.", "The crystal has an inversion, which with time reversal keeps every level twofold, so no band's spins are split.", "r²SCAN puts lutetium's filled 4f level too high, so it may form the valence top here or mix into it, where a real crystal's doesn't.", "Coordinates of k are in the reciprocal axes of the conventional cell.", "The remaining notes are on the crystal's structure and ground state.", "Without spin–orbit coupling, the gap in r²SCAN of a halide of Tl or Pb is typically about 10% too narrow.", "With spin–orbit coupling a gap in r²SCAN is usually too narrow, so it needn't be nearer the real one than the gap without."], "values": {"r²SCAN_gap_without_the_coupling_eV": 5.56, "r²SCAN_gap_with_the_coupling_eV": 4.92, "valence_top_at": "near k = (0.28, 0, −0.08)", "conduction_bottom_at": "near k = (0.03, 1, 0.38)", "valence_spin_splitting_meV": 0, "valence_spin_splitting_coefficient_α_eV_Å": 0, "conduction_spin_splitting_meV": 0, "conduction_spin_splitting_coefficient_α_eV_Å": 0}, "structure": {"cell": {"a": 4.274, "b": 15.666, "c": 5.698, "beta": 93.03}, "sites": [["Pb", "4e", 0, 0.1748, 0.25], ["Lu", "4e", 0, 0.4254, 0.25], ["F", "4e", 0, 0.8801, 0.25], ["F", "8f", 0.0097, 0.3128, 0.0072], ["F", "8f", 0.2304, 0.4641, 0.5967]], "relaxed_in": "r²SCAN", "starting_structure": "a calculated one, made by putting other elements into a structure from the Materials Project or the Crystallography Open Database and relaxing it with the learned potential PET-OMat"}, "ground_state": {"method": "r²SCAN", "program": "dft", "energy_above_hull_meV_per_atom": 12, "magnetic_order": "none"}, "notes_on_the_results": {"notes": ["Without the coupling, neither edge is a threefold level that lies clear of the other bands, so no split-off energy is given."]}, "run_times": {"this_property": ["r²SCAN+SOC single point with band energies (14 atoms, 48 k-points, with a search for the band edges over many further k-points): 12 s on 16 vCPUs (AMD EPYC)."]}}